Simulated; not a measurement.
{"formula": "BaVO3", "space_group": "P1", "property": "altermagnetism and spin splitting", "method": {"name": "r²SCAN+U (U = 1 eV on V)", "program": "dft", "known_error": "Its classing of a given order agreed with a second analysis for all 137 antiferromagnets in our tests, so it is as sure as the calculated order and structure."}, "notes": ["The remaining notes are on the crystal's structure and ground state.", "In our tests on oxides, the gap in r²SCAN with a U missed measured ones by 0.5 eV on average, and was about as often too wide as too narrow.", "r²SCAN+U can choose the wrong magnetic order, or give one to a crystal that really has none.", "With a U, an order of the d orbitals can distort a crystal far more than it really does."], "caution": "The crystal's structure or ground state is in some doubt; see the notes after the results.", "values": {"is_altermagnet": false, "largest_spin_moment_within_a_sphere_μB": 1.4}, "structure": {"cell": {"a": 5.679, "b": 5.693, "c": 11.625, "alpha": 89.04, "beta": 89.88, "gamma": 60.17}, "sites": [["Ba", "1a", 0, 0, 0], ["Ba", "1a", 0.017, 0.9944, 0.3893], ["Ba", "1a", 0.3354, 0.3261, 0.1918], ["Ba", "1a", 0.3536, 0.3282, 0.8029], ["Ba", "1a", 0.6879, 0.6608, 0.5968], ["V", "1a", 0.0161, 0.9988, 0.6859], ["V", "1a", 0.354, 0.3287, 0.5017], ["V", "1a", 0.6445, 0.6654, 0.0973], ["V", "1a", 0.6898, 0.6624, 0.3203], ["V", "1a", 0.6953, 0.6581, 0.8735], ["O", "1a", 0.0209, 0.4937, 0.4024], ["O", "1a", 0.1836, 0.1468, 0.6054], ["O", "1a", 0.1884, 0.6604, 0.5972], ["O", "1a", 0.3649, 0.8163, 0.1938], ["O", "1a", 0.3695, 0.8191, 0.8017], ["O", "1a", 0.5198, 0.9956, 0.4009], ["O", "1a", 0.5222, 0.5083, 0.0001], ["O", "1a", 0.5236, 0.503, 0.393], ["O", "1a", 0.5312, 0.9618, 0.9992], ["O", "1a", 0.6899, 0.1587, 0.5962], ["O", "1a", 0.8185, 0.8084, 0.202], ["O", "1a", 0.829, 0.3641, 0.1948], ["O", "1a", 0.8533, 0.3276, 0.7932], ["O", "1a", 0.8628, 0.8279, 0.7911], ["O", "1a", 0.9656, 0.5178, 0.9904]], "relaxed_in": "r²SCAN+U (U = 1 eV on V)", "starting_structure": "a calculated one from the Materials Project"}, "ground_state": {"method": "r²SCAN+U", "program": "dft", "energy_above_hull_meV_per_atom": 63, "magnetic_order": "antiferromagnetic"}, "notes_on_the_results": {"notes": ["In the calculated order, spins are parallel out to 3.90 Å, and opposed in all of the V2–V4 pairs at 3.94 Å and in all of the V1–V5 pairs at 3.95 Å. An element's sites are numbered as they come in the structure. The real crystal's pattern can be another.", "It isn't an altermagnet, since a translation takes one spin's atoms to the other's, which makes the two spins' bands the same at every k-point. None of the orders that were searched is one.", "The remaining notes are on the crystal's structure and ground state.", "The crystal's relaxation began in space group P-3m1 with 25 atoms in the primitive cell, and didn't keep that symmetry.", "The lowest calculated mixture of competing phases rests on the fitted energy of V, with which that metal's compounds are usually off by 0.1 eV for each of its atoms, and seldom by over 0.3. Alloys and other metal-rich compounds of V are left out in r²SCAN+U, and one of them might lower the mixture."]}}